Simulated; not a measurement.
{"material": "amorphous Zr₀.₆Sc₀.₄O₁.₈ on InAs", "family": "amorphous insulators on silicon, germanium and other cubic channels", "design": {"channel": "InAs", "host": "Zr", "guest": "Sc", "share": 0.4, "nitrogen": 0}, "what": "one periodic stack of amorphous Zr₀.₆Sc₀.₄O₁.₈ and InAs(001), with two interfaces", "formula": "In48Sc22Zr33As40O111", "method": "A stack is periodic, with two abrupt interfaces on InAs(001), and has no native oxide, interlayer, hydrogen or fixed charge. Both of the channel's faces end in In. The insulator has just enough extra anions to take the electrons of the faces' cut bonds. The insulator was melted and quenched between the faces by the learned potential PET-MAD, with every mass set to 25 u, under restraints that keep the channel whole, its back bonds free of anions, the anions apart and the film unpolarised. Then r²SCAN relaxed it for up to about eight steps at one k-point, with the channel's inner planes held, and lined up the two sides by the potentials at their atoms. The insulator's edges are medians over 6 cells of the glass alone, which PET-MAD quenched and r²SCAN relaxed. They are from PBE0 with 1/ε∞ of exact exchange, in one snapshot of PET-MAD's zero-point and 300 K vibrations. The channel's edges are HSE06's at r²SCAN's lattice, with the valence edge raised as spin–orbit coupling raises r²SCAN's. The code is our DFT code, but for the channel's lattice and spin–orbit shift and the glass's ε∞, which are VASP's.", "check_against_measurements": {"summary": "This method failed its check, against internal photoemission from one group on 12 channels and photoemission from seven groups on silicon. Between channels, a change in the insulator's conduction edge over the channel's valence edge was 0.68 eV off (root mean square), where 0.5 was allowed and predicting no change gives 0.70. A change of insulator was 0.69 eV off for electrons, against 0.64, and 0.87 for holes, against 0.92. Without silica, both were about twice as far off as predicting no change. Against internal photoemission, the conduction edges of insulators other than silica lay 0.5 eV too low on silicon, on average, and 0.5 eV too high on germanium. Barriers for holes were 0.7 eV too high on average, and Al₂O₃'s and HfO₂'s on silicon 0.9 to 2.3 eV too high. Nine of the alloy channels weren't compared, SiGe among them. The channel's gap, which the barrier for electrons subtracts, is unchecked, as are the density, the permittivity and the bonds.", "properties": {}}, "caveats": ["The potential feels no long-range field, and it sets where the ions near the interface end up, and so the interface's dipole. Melting eight pairs again in r²SCAN moved their mean barriers by up to 0.7 eV, and the standard errors leave that out.", "A stack has a gap if r²SCAN gives it over 0.3 eV at its one k-point. The others are averaged in, and the mean is unsound if they are the majority.", "By our own rule, a cell is partly crystallised if its cations' strongest Bragg peak is over half a perfect crystal's. Glassy ones have 0.15 to 0.4 of it, and some lie between.", "The hybrid's gaps of these glasses can miss those of real films by about 2 eV either way. Silica's is 9.9 eV against a measured 8.9 (Afanas'ev and Stesmans, 2000)."], "this_stack": {"electron_barrier_ev": 3.136, "hole_barrier_ev": 2.321, "r2scan_gap_at_one_k_point_ev": 1.305}, "mean_of_all_stacks": {"electron_barrier_ev": 3.135, "hole_barrier_ev": 2.322, "percent_with_a_gap": 100.0}, "partly_crystallised": false, "strongest_bragg_peak_of_the_cations": 0.293, "mean_atom_of_the_channel_faces": {"bonds_to_insulator_anions": 2.188, "bonds_to_insulator_cations": 0.125, "bonds_along_the_face": 0.0, "share_with_under_four_bonds": 0.0}, "largest_force_left_ev_angstrom": 0.117, "quench_ps": 13.8, "structure_from_learned_potential": {"lattice_angstrom": [[12.219, 0.0, 0.0], [0.0, 12.219, 0.0], [0.0, 0.0, 32.175]], "sites_fractional": [["In", 0.0112, 0.0241, 0.4804], ["In", 0.2315, 0.2401, 0.4591], ["In", 0.984, 0.4871, 0.4956], ["In", 0.2958, 0.7925, 0.47], ["In", 0.5239, 0.0146, 0.4875], ["In", 0.7329, 0.2421, 0.472], ["In", 0.5185, 0.5039, 0.4701], ["In", 0.732, 0.7264, 0.4615], ["As", 0.1056, 0.3889, 0.4275], ["As", 0.3853, 0.1165, 0.43], ["As", 0.1261, 0.8831, 0.4324], ["As", 0.3783, 0.6262, 0.4282], ["As", 0.6308, 0.3761, 0.4212], ["As", 0.8743, 0.125, 0.4297], ["As", 0.6229, 0.8862, 0.4283], ["As", 0.8891, 0.6103, 0.4304], ["In", 0.9991, 0.253, 0.38], ["In", 0.2525, 0.0025, 0.3803], ["In", 0.0037, 0.7492, 0.3823], ["In", 0.2461, 0.4993, 0.3809], ["In", 0.4977, 0.2474, 0.3795], ["In", 0.7516, 0.0005, 0.3795], ["In", 0.5018, 0.7536, 0.3798], ["In", 0.7584, 0.5041, 0.3784], ["As", 0.125, 0.125, 0.3323], ["As", 0.375, 0.375, 0.3323], ["As", 0.125, 0.625, 0.3323], ["As", 0.375, 0.875, 0.3323], ["As", 0.625, 0.125, 0.3323], ["As", 0.875, 0.375, 0.3323], ["As", 0.625, 0.625, 0.3323], ["As", 0.875, 0.875, 0.3323], ["In", 0.0, 0.0, 0.2848], ["In", 0.25, 0.25, 0.2848], ["In", 0.0, 0.5, 0.2848], ["In", 0.25, 0.75, 0.2848], ["In", 0.5, 0.0, 0.2848], ["In", 0.75, 0.25, 0.2848], ["In", 0.5, 0.5, 0.2848], ["In", 0.75, 0.75, 0.2848], ["As", 0.125, 0.375, 0.2374], ["As", 0.375, 0.125, 0.2374], ["As", 0.125, 0.875, 0.2374], ["As", 0.375, 0.625, 0.2374], ["As", 0.625, 0.375, 0.2374], ["As", 0.875, 0.125, 0.2374], ["As", 0.625, 0.875, 0.2374], ["As", 0.875, 0.625, 0.2374], ["In", 0.0, 0.25, 0.1899], ["In", 0.25, 0.0, 0.1899], ["In", 0.0, 0.75, 0.1899], ["In", 0.25, 0.5, 0.1899], ["In", 0.5, 0.25, 0.1899], ["In", 0.75, 0.0, 0.1899], ["In", 0.5, 0.75, 0.1899], ["In", 0.75, 0.5, 0.1899], ["As", 0.125, 0.125, 0.1424], ["As", 0.375, 0.375, 0.1424], ["As", 0.125, 0.625, 0.1424], ["As", 0.375, 0.875, 0.1424], ["As", 0.625, 0.125, 0.1424], ["As", 0.875, 0.375, 0.1424], ["As", 0.625, 0.625, 0.1424], ["As", 0.875, 0.875, 0.1424], ["In", 0.9971, 0.0044, 0.0963], ["In", 0.2467, 0.2493, 0.0938], ["In", 0.0014, 0.4985, 0.0953], ["In", 0.2484, 0.7504, 0.0934], ["In", 0.5042, 0.9973, 0.095], ["In", 0.7397, 0.2614, 0.0951], ["In", 0.5044, 0.4976, 0.0957], ["In", 0.7491, 0.747, 0.0928], ["As", 0.1211, 0.3751, 0.0456], ["As", 0.3769, 0.1197, 0.0456], ["As", 0.1282, 0.8904, 0.0483], ["As", 0.3779, 0.6172, 0.0466], ["As", 0.6376, 0.3994, 0.0442], ["As", 0.8681, 0.1309, 0.0519], ["As", 0.623, 0.8729, 0.0445], ["As", 0.8745, 0.614, 0.0446], ["In", 0.9732, 0.2599, 0.0009], ["In", 0.2751, 0.9814, 0.9956], ["In", 0.0112, 0.7491, 0.0084], ["In", 0.2729, 0.4768, 0.9998], ["In", 0.4915, 0.2756, 0.0101], ["In", 0.7533, 0.0043, 0.0022], ["In", 0.4797, 0.7576, 0.9977], ["In", 0.8055, 0.5012, 0.9761], ["O", 0.8631, 0.4629, 0.7228], ["O", 0.906, 0.7616, 0.9567], ["O", 0.1379, 0.6121, 0.6182], ["Zr", 0.7137, 0.6294, 0.5548], ["O", 0.6198, 0.4714, 0.7169], ["Zr", 0.5686, 0.2968, 0.5464], ["O", 0.1711, 0.0517, 0.8354], ["O", 0.46, 0.3828, 0.5095], ["O", 0.3358, 0.8285, 0.9788], ["Sc", 0.8777, 0.3162, 0.7761], ["Zr", 0.9069, 0.8287, 0.5578], ["O", 0.3624, 0.1138, 0.6466], ["O", 0.716, 0.8473, 0.6899], ["Sc", 0.4467, 0.5709, 0.6028], ["O", 0.9548, 0.4387, 0.6178], ["Sc", 0.5236, 0.0452, 0.7895], ["O", 0.319, 0.7206, 0.7946], ["O", 0.5744, 0.2941, 0.9506], ["O", 0.3419, 0.5209, 0.653], ["O", 0.6133, 0.21, 0.5977], ["O", 0.6456, 0.6008, 0.4971], ["O", 0.9348, 0.5173, 0.9335], ["O", 0.6024, 0.0484, 0.6448], ["O", 0.114, 0.7059, 0.7266], ["O", 0.8941, 0.9073, 0.6126], ["O", 0.2258, 0.2485, 0.6889], ["O", 0.2157, 0.2853, 0.5958], ["O", 0.2327, 0.3236, 0.5155], ["O", 0.784, 0.768, 0.5217], ["Sc", 0.1156, 0.8775, 0.7147], ["Zr", 0.6053, 0.0095, 0.8994], ["O", 0.8096, 0.1815, 0.8055], ["O", 0.1169, 0.1475, 0.4952], ["O", 0.2929, 0.2296, 0.7658], ["O", 0.7436, 0.3465, 0.8869], ["Zr", 0.1789, 0.1642, 0.6369], ["Sc", 0.6035, 0.3077, 0.7407], ["O", 0.8683, 0.5363, 0.5452], ["O", 0.4604, 0.9167, 0.8832], ["O", 0.2016, 0.8865, 0.7714], ["Zr", 0.0048, 0.6575, 0.915], ["O", 0.2821, 0.7719, 0.5348], ["O", 0.3189, 0.5283, 0.5623], ["Zr", 0.1847, 0.3583, 0.7328], ["O", 0.863, 0.6913, 0.751], ["O", 0.5824, 0.7413, 0.8554], ["Zr", 0.8045, 0.0235, 0.8196], ["O", 0.8257, 0.3214, 0.9723], ["O", 0.8848, 0.999, 0.9618], ["Zr", 0.1985, 0.6458, 0.5606], ["O", 0.385, 0.0963, 0.8207], ["O", 0.0706, 0.4425, 0.6979], ["O", 0.9202, 0.2419, 0.7228], ["O", 0.2185, 0.5342, 0.8143], ["O", 0.2663, 0.8073, 0.6906], ["Zr", 0.4383, 0.2702, 0.9127], ["O", 0.8572, 0.7355, 0.8813], ["O", 0.459, 0.4117, 0.7813], ["Zr", 0.9421, 0.3541, 0.6755], ["Sc", 0.9834, 0.5972, 0.7194], ["O", 0.2407, 0.9766, 0.9326], ["Zr", 0.8907, 0.8942, 0.9174], ["Sc", 0.844, 0.7779, 0.6539], ["O", 0.9683, 0.5753, 0.8584], ["O", 0.3211, 0.0088, 0.7252], ["O", 0.8427, 0.1983, 0.5898], ["Sc", 0.6935, 0.4993, 0.6578], ["O", 0.1201, 0.694, 0.9628], ["O", 0.4332, 0.866, 0.4974], ["O", 0.0765, 0.2519, 0.9519], ["O", 0.4875, 0.8553, 0.6969], ["Sc", 0.9732, 0.6018, 0.6037], ["O", 0.414, 0.5915, 0.8454], ["Zr", 0.3268, 0.0285, 0.8822], ["Sc", 0.8293, 0.4851, 0.8753], ["O", 0.0343, 0.7896, 0.8135], ["Zr", 0.8389, 0.378, 0.5757], ["Zr", 0.7209, 0.2386, 0.9335], ["O", 0.6635, 0.0863, 0.9561], ["O", 0.057, 0.8491, 0.9046], ["O", 0.6388, 0.9861, 0.835], ["Zr", 0.2761, 0.5468, 0.8793], ["O", 0.8807, 0.005, 0.7633], ["O", 0.0954, 0.0544, 0.7371], ["Zr", 0.5879, 0.7119, 0.6995], ["O", 0.1727, 0.992, 0.6563], ["O", 0.4871, 0.4092, 0.5886], ["O", 0.7709, 0.5751, 0.8208], ["Sc", 0.6029, 0.9801, 0.7009], ["O", 0.845, 0.0767, 0.6602], ["Zr", 0.4351, 0.8215, 0.5606], ["Zr", 0.1924, 0.3184, 0.9214], ["O", 0.3569, 0.3279, 0.9689], ["O", 0.7196, 0.3742, 0.7822], ["O", 0.6853, 0.2104, 0.704], ["Zr", 0.4155, 0.2862, 0.8155], ["Zr", 0.3273, 0.9444, 0.6634], ["O", 0.2918, 0.4789, 0.7346], ["Sc", 0.2269, 0.7924, 0.9279], ["Sc", 0.6271, 0.822, 0.8032], ["Sc", 0.3614, 0.8263, 0.7491], ["O", 0.5411, 0.5822, 0.6569], ["O", 0.9094, 0.3846, 0.8314], ["O", 0.6694, 0.951, 0.759], ["O", 0.0197, 0.583, 0.7833], ["Sc", 0.6861, 0.2681, 0.8355], ["O", 0.8233, 0.7083, 0.5968], ["O", 0.9387, 0.9857, 0.5381], ["O", 0.7135, 0.1346, 0.8802], ["O", 0.9701, 0.3414, 0.5347], ["O", 0.7259, 0.3382, 0.5283], ["O", 0.2382, 0.4809, 0.9378], ["O", 0.1533, 0.6567, 0.8828], ["Sc", 0.3716, 0.5593, 0.7871], ["O", 0.4677, 0.1062, 0.9117], ["O", 0.3966, 0.9308, 0.6068], ["O", 0.2833, 0.1899, 0.9012], ["O", 0.9529, 0.6587, 0.6615], ["O", 0.0338, 0.735, 0.5641], ["O", 0.3483, 0.3716, 0.8696], ["O", 0.9284, 0.9788, 0.8588], ["O", 0.5337, 0.2834, 0.8627], ["O", 0.7823, 0.3473, 0.6462], ["Zr", 0.6825, 0.7154, 0.9052], ["O", 0.7183, 0.8877, 0.9111], ["Sc", 0.1509, 0.6932, 0.7871], ["O", 0.0208, 0.1984, 0.6544], ["Sc", 0.1054, 0.2484, 0.5445], ["O", 0.6006, 0.1659, 0.502], ["Sc", 0.3815, 0.179, 0.7066], ["O", 0.5339, 0.9737, 0.5529], ["O", 0.1322, 0.4043, 0.8753], ["Zr", 0.4414, 0.484, 0.7002], ["O", 0.3418, 0.7111, 0.6095], ["O", 0.4243, 0.2032, 0.5612], ["Zr", 0.9366, 0.0734, 0.6033], ["O", 0.6463, 0.7038, 0.7572], ["O", 0.4433, 0.6397, 0.7301], ["O", 0.9476, 0.878, 0.702], ["O", 0.5833, 0.7295, 0.9503], ["O", 0.7977, 0.8358, 0.8076], ["O", 0.1153, 0.5611, 0.5216], ["O", 0.7258, 0.5604, 0.9209], ["Zr", 0.3362, 0.3634, 0.5609], ["Zr", 0.2238, 0.0631, 0.7749], ["O", 0.5072, 0.0884, 0.7295], ["O", 0.5618, 0.2127, 0.7921], ["O", 0.5473, 0.6956, 0.5705], ["O", 0.0871, 0.1147, 0.5842], ["Sc", 0.7374, 0.5391, 0.7585], ["Sc", 0.9468, 0.0862, 0.7117], ["Zr", 0.4913, 0.0838, 0.5978], ["Zr", 0.8171, 0.857, 0.7427], ["Zr", 0.0933, 0.9096, 0.8486], ["Sc", 0.2511, 0.6557, 0.6579], ["O", 0.0715, 0.3425, 0.7776], ["O", 0.7337, 0.6455, 0.6764], ["O", 0.4639, 0.3184, 0.7014], ["O", 0.2581, 0.8658, 0.8633], ["Zr", 0.0578, 0.4554, 0.8243], ["O", 0.3491, 0.6959, 0.9061], ["Zr", 0.8932, 0.687, 0.8176], ["O", 0.4692, 0.8748, 0.7933], ["Zr", 0.4074, 0.7666, 0.8538], ["Zr", 0.7203, 0.1818, 0.6463], ["O", 0.7067, 0.4988, 0.5938]]}, "structure_after_r2scan": {"lattice_angstrom": [[12.219, 0.0, 0.0], [0.0, 12.219, 0.0], [0.0, 0.0, 32.175]], "sites_fractional": [["In", 0.0135, 0.0208, 0.4777], ["In", 0.2306, 0.2365, 0.4609], ["In", 0.9863, 0.4841, 0.496], ["In", 0.2949, 0.7875, 0.4712], ["In", 0.5248, 0.008, 0.4893], ["In", 0.7311, 0.2404, 0.4714], ["In", 0.5155, 0.4982, 0.4709], ["In", 0.7271, 0.7189, 0.4608], ["As", 0.1056, 0.385, 0.4282], ["As", 0.3846, 0.1139, 0.4314], ["As", 0.1273, 0.8778, 0.4317], ["As", 0.3768, 0.6224, 0.4287], ["As", 0.6287, 0.3736, 0.4209], ["As", 0.8733, 0.124, 0.4292], ["As", 0.6214, 0.8821, 0.4286], ["As", 0.8884, 0.6075, 0.4305], ["In", 0.9985, 0.2519, 0.38], ["In", 0.2525, 0.0022, 0.381], ["In", 0.0003, 0.7465, 0.3822], ["In", 0.2443, 0.4969, 0.3813], ["In", 0.4947, 0.2447, 0.3801], ["In", 0.7495, 0.998, 0.3799], ["In", 0.4995, 0.7508, 0.3803], ["In", 0.757, 0.5027, 0.3786], ["As", 0.125, 0.125, 0.3323], ["As", 0.375, 0.375, 0.3323], ["As", 0.125, 0.625, 0.3323], ["As", 0.375, 0.875, 0.3323], ["As", 0.625, 0.125, 0.3323], ["As", 0.875, 0.375, 0.3323], ["As", 0.625, 0.625, 0.3323], ["As", 0.875, 0.875, 0.3323], ["In", 0.0, 0.0, 0.2848], ["In", 0.25, 0.25, 0.2848], ["In", 0.0, 0.5, 0.2848], ["In", 0.25, 0.75, 0.2848], ["In", 0.5, 0.0, 0.2848], ["In", 0.75, 0.25, 0.2848], ["In", 0.5, 0.5, 0.2848], ["In", 0.75, 0.75, 0.2848], ["As", 0.125, 0.375, 0.2374], ["As", 0.375, 0.125, 0.2374], ["As", 0.125, 0.875, 0.2374], ["As", 0.375, 0.625, 0.2374], ["As", 0.625, 0.375, 0.2374], ["As", 0.875, 0.125, 0.2374], ["As", 0.625, 0.875, 0.2374], ["As", 0.875, 0.625, 0.2374], ["In", 0.0, 0.25, 0.1899], ["In", 0.25, 0.0, 0.1899], ["In", 0.0, 0.75, 0.1899], ["In", 0.25, 0.5, 0.1899], ["In", 0.5, 0.25, 0.1899], ["In", 0.75, 0.0, 0.1899], ["In", 0.5, 0.75, 0.1899], ["In", 0.75, 0.5, 0.1899], ["As", 0.125, 0.125, 0.1424], ["As", 0.375, 0.375, 0.1424], ["As", 0.125, 0.625, 0.1424], ["As", 0.375, 0.875, 0.1424], ["As", 0.625, 0.125, 0.1424], ["As", 0.875, 0.375, 0.1424], ["As", 0.625, 0.625, 0.1424], ["As", 0.875, 0.875, 0.1424], ["In", 0.9963, 0.005, 0.0962], ["In", 0.247, 0.2492, 0.0935], ["In", 0.0009, 0.4988, 0.0948], ["In", 0.2473, 0.7516, 0.0932], ["In", 0.504, 0.9976, 0.0943], ["In", 0.7392, 0.2622, 0.0946], ["In", 0.504, 0.4981, 0.0952], ["In", 0.7484, 0.7474, 0.0928], ["As", 0.1212, 0.3749, 0.0452], ["As", 0.3769, 0.1208, 0.0451], ["As", 0.1274, 0.8915, 0.0482], ["As", 0.3761, 0.6183, 0.0468], ["As", 0.6392, 0.4012, 0.0436], ["As", 0.8681, 0.1317, 0.0518], ["As", 0.6223, 0.8717, 0.0441], ["As", 0.8711, 0.6129, 0.0448], ["In", 0.9725, 0.2604, 0.0006], ["In", 0.2727, 0.9827, 0.9955], ["In", 0.0102, 0.748, 0.0093], ["In", 0.2733, 0.477, 0.9997], ["In", 0.4906, 0.2777, 0.0095], ["In", 0.7533, 0.0046, 0.0023], ["In", 0.4771, 0.757, 0.9973], ["In", 0.8026, 0.5012, 0.9759], ["O", 0.8485, 0.484, 0.712], ["O", 0.9061, 0.7629, 0.9575], ["O", 0.14, 0.6076, 0.6195], ["Zr", 0.7124, 0.6222, 0.555], ["O", 0.627, 0.4618, 0.7184], ["Zr", 0.5672, 0.2902, 0.5459], ["O", 0.17, 0.0539, 0.8358], ["O", 0.4572, 0.3748, 0.509], ["O", 0.3333, 0.8296, 0.9799], ["Sc", 0.8929, 0.2947, 0.7839], ["Zr", 0.9065, 0.8159, 0.5548], ["O", 0.3698, 0.1083, 0.6486], ["O", 0.7169, 0.8581, 0.6907], ["Sc", 0.4498, 0.5611, 0.6051], ["O", 0.9434, 0.4412, 0.6199], ["Sc", 0.5236, 0.0463, 0.7924], ["O", 0.3156, 0.7258, 0.7928], ["O", 0.5722, 0.2984, 0.9505], ["O", 0.3471, 0.5156, 0.6554], ["O", 0.6108, 0.205, 0.5975], ["O", 0.643, 0.5946, 0.4969], ["O", 0.9338, 0.5186, 0.9342], ["O", 0.608, 0.0381, 0.642], ["O", 0.1095, 0.7115, 0.7263], ["O", 0.8853, 0.9007, 0.6079], ["O", 0.2389, 0.2553, 0.6881], ["O", 0.2164, 0.2749, 0.5965], ["O", 0.2299, 0.3207, 0.5168], ["O", 0.781, 0.7597, 0.5203], ["Sc", 0.1149, 0.8819, 0.7135], ["Zr", 0.6032, 0.0095, 0.9013], ["O", 0.8131, 0.175, 0.8117], ["O", 0.1164, 0.1419, 0.4969], ["O", 0.2931, 0.2321, 0.7661], ["O", 0.7432, 0.3475, 0.888], ["Zr", 0.1735, 0.1631, 0.641], ["Sc", 0.6225, 0.2891, 0.7378], ["O", 0.8662, 0.5299, 0.5432], ["O", 0.459, 0.9193, 0.8847], ["O", 0.1914, 0.8916, 0.7723], ["Zr", 0.0044, 0.659, 0.9152], ["O", 0.2851, 0.7607, 0.5354], ["O", 0.3174, 0.5182, 0.5655], ["Zr", 0.1834, 0.359, 0.7318], ["O", 0.8643, 0.6959, 0.751], ["O", 0.5818, 0.744, 0.8557], ["Zr", 0.8036, 0.0147, 0.8198], ["O", 0.8248, 0.322, 0.973], ["O", 0.884, 0.0018, 0.9616], ["Zr", 0.1992, 0.6364, 0.5609], ["O", 0.3867, 0.1024, 0.8226], ["O", 0.0646, 0.4474, 0.7011], ["O", 0.9011, 0.2457, 0.7245], ["O", 0.2159, 0.5407, 0.8142], ["O", 0.2675, 0.8062, 0.6914], ["Zr", 0.4368, 0.2734, 0.912], ["O", 0.8561, 0.7352, 0.882], ["O", 0.4572, 0.4187, 0.7808], ["Zr", 0.9367, 0.3576, 0.6775], ["Sc", 0.981, 0.6029, 0.7183], ["O", 0.2403, 0.9783, 0.9328], ["Zr", 0.8914, 0.8943, 0.9179], ["Sc", 0.8371, 0.7824, 0.6522], ["O", 0.9702, 0.5771, 0.8585], ["O", 0.3154, 0.0082, 0.727], ["O", 0.8368, 0.1964, 0.5858], ["Sc", 0.7052, 0.5013, 0.6607], ["O", 0.1186, 0.6928, 0.964], ["O", 0.4297, 0.8636, 0.4987], ["O", 0.0732, 0.255, 0.9509], ["O", 0.4853, 0.8614, 0.6976], ["Sc", 0.9738, 0.6024, 0.6064], ["O", 0.4117, 0.5975, 0.8443], ["Zr", 0.3261, 0.0328, 0.8826], ["Sc", 0.8323, 0.4846, 0.8766], ["O", 0.0335, 0.7866, 0.8157], ["Zr", 0.8374, 0.3758, 0.5749], ["Zr", 0.7181, 0.2398, 0.9348], ["O", 0.659, 0.0879, 0.9586], ["O", 0.0581, 0.8494, 0.9055], ["O", 0.6385, 0.985, 0.8372], ["Zr", 0.2765, 0.5492, 0.8793], ["O", 0.8791, 0.007, 0.7632], ["O", 0.092, 0.0696, 0.7373], ["Zr", 0.5844, 0.7169, 0.6995], ["O", 0.1746, 0.9928, 0.6589], ["O", 0.4888, 0.4016, 0.588], ["O", 0.7734, 0.57, 0.8211], ["Sc", 0.6116, 0.9965, 0.7027], ["O", 0.8594, 0.0778, 0.6541], ["Zr", 0.4355, 0.8137, 0.5621], ["Zr", 0.1913, 0.3214, 0.9218], ["O", 0.3551, 0.3289, 0.9692], ["O", 0.7365, 0.3638, 0.7805], ["O", 0.6874, 0.1674, 0.7034], ["Zr", 0.4178, 0.2912, 0.8145], ["Zr", 0.3325, 0.9421, 0.6644], ["O", 0.2909, 0.477, 0.7347], ["Sc", 0.2253, 0.7916, 0.9285], ["Sc", 0.6259, 0.8218, 0.8029], ["Sc", 0.358, 0.8375, 0.7501], ["O", 0.5457, 0.5718, 0.6592], ["O", 0.9158, 0.382, 0.8353], ["O", 0.6705, 0.9546, 0.7616], ["O", 0.0165, 0.582, 0.7823], ["Sc", 0.6863, 0.2669, 0.8373], ["O", 0.8249, 0.7021, 0.5951], ["O", 0.938, 0.9759, 0.5345], ["O", 0.705, 0.1378, 0.8826], ["O", 0.9729, 0.3405, 0.5363], ["O", 0.723, 0.3366, 0.5275], ["O", 0.2413, 0.4837, 0.9378], ["O", 0.1544, 0.6593, 0.8848], ["Sc", 0.3689, 0.5641, 0.7861], ["O", 0.4661, 0.1099, 0.9123], ["O", 0.3917, 0.9262, 0.6064], ["O", 0.2812, 0.1936, 0.9019], ["O", 0.952, 0.6696, 0.6614], ["O", 0.0346, 0.7243, 0.5632], ["O", 0.3505, 0.3747, 0.8684], ["O", 0.9281, 0.9753, 0.8592], ["O", 0.534, 0.2859, 0.8623], ["O", 0.7751, 0.336, 0.6491], ["Zr", 0.6815, 0.7166, 0.9055], ["O", 0.718, 0.8885, 0.9132], ["Sc", 0.1481, 0.6965, 0.7861], ["O", 0.032, 0.2203, 0.6631], ["Sc", 0.105, 0.2438, 0.5464], ["O", 0.6033, 0.1585, 0.5017], ["Sc", 0.3839, 0.1793, 0.7077], ["O", 0.5359, 0.9648, 0.5541], ["O", 0.1366, 0.4115, 0.8755], ["Zr", 0.4498, 0.4776, 0.7031], ["O", 0.3472, 0.7047, 0.6108], ["O", 0.4244, 0.1947, 0.5602], ["Zr", 0.925, 0.0614, 0.5939], ["O", 0.6479, 0.7099, 0.7558], ["O", 0.4488, 0.6349, 0.7306], ["O", 0.9473, 0.8855, 0.7015], ["O", 0.5825, 0.7284, 0.9507], ["O", 0.7969, 0.8344, 0.8079], ["O", 0.1225, 0.5578, 0.5183], ["O", 0.7247, 0.5616, 0.921], ["Zr", 0.3362, 0.3542, 0.5621], ["Zr", 0.2189, 0.0695, 0.7753], ["O", 0.5021, 0.0854, 0.7328], ["O", 0.5671, 0.2164, 0.7915], ["O", 0.5488, 0.6876, 0.5714], ["O", 0.075, 0.1152, 0.5886], ["Sc", 0.7393, 0.5267, 0.7595], ["Sc", 0.9423, 0.0908, 0.7108], ["Zr", 0.491, 0.0763, 0.5983], ["Zr", 0.817, 0.8582, 0.7421], ["Zr", 0.0941, 0.9099, 0.849], ["Sc", 0.2564, 0.6509, 0.659], ["O", 0.0724, 0.3384, 0.779], ["O", 0.7268, 0.6598, 0.6724], ["O", 0.4792, 0.3105, 0.7032], ["O", 0.2581, 0.8676, 0.8636], ["Zr", 0.0602, 0.4587, 0.8243], ["O", 0.3501, 0.6983, 0.9068], ["Zr", 0.8918, 0.6866, 0.8174], ["O", 0.4676, 0.8778, 0.7951], ["Zr", 0.4059, 0.7704, 0.8541], ["Zr", 0.7241, 0.1737, 0.6428], ["O", 0.7105, 0.4944, 0.5954]]}, "definitions": "The barrier for holes is the channel's valence edge less the insulator's, and that for electrons is the insulator's conduction edge less the channel's. By our own rule, the glass's valence edge passes over one filled level for every 20 anions, which in oxides usually puts it 0.2 to 0.7 eV under the highest, and with nitrogen can put it further. Its conduction edge passes over up to as many empty levels that are spread over fewer than ten atoms.", "run_times": ["r²SCAN and HSE06 on the channel's crystal in our DFT code (8 atoms): 52 s on 16 vCPUs (AMD EPYC).", "melt, quench and vibrations of the glass with PET-MAD, 6 runs (98 atoms): 1,811 to 2,428 s each on 4 vCPUs (AMD EPYC).", "r²SCAN relaxation of the glass in our DFT code, 6 runs (98 atoms): 125 to 551 s each on 16 vCPUs (AMD EPYC, Intel Xeon).", "levels of the glass in our DFT code, once with HSE06 and twice with dielectric-dependent PBE0, 6 runs (98 atoms): 196 to 336 s each on 16 vCPUs (AMD EPYC, Intel Xeon).", "melt and quench of the insulator on the channel with PET-MAD, 10 runs (254 atoms): 724 to 1,426 s each on 16 vCPUs (AMD EPYC, Intel Xeon).", "r²SCAN relaxation of the stack in our DFT code, 10 runs (254 atoms): 342 to 1,064 s each on 16 vCPUs (AMD EPYC, Intel Xeon)."]}